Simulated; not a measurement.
{"material": "amorphous B₅₀Si₅₀ oxynitride with 10% N", "nominal_atomic_percent": {"B": 18.75, "N": 6.25, "O": 56.25, "Si": 18.75}, "how_its_cells_were_made": "The learned potential PET-MAD-S 1.6 cooled 6 melts of about 96 atoms (starting temperature 3900 to 4500 K) at 110 to 120 K/ps, with its pressure corrected to DFT's, to 45% of their starting temperature, and then to 300 K in a few ps. VASP, in r²SCAN+rVV10 without spin, then relaxed each glass's atoms and volume at 0 K. Springs kept the hot anions from pairing. So fast a quench leaves more disorder than a real glass has, and the composition may really crystallise or unmix.", "caution": "Some of these results are doubtful; see the notes after them.", "cell": "Number 1 of 6. One cell's values scatter about the glass's.", "atoms_in_the_cell": {"B": 18, "N": 6, "O": 54, "Si": 18}, "structure": {"method": "A learned potential's quench, last relaxed in r²SCAN+rVV10 by our DFT code.", "cubic_cell_side_angstrom": 11.086, "positions_angstrom": {"B": [[0.17, 4.76, 8.21], [5.58, 4.5, 1.24], [10.24, 7.38, 4.68], [0.54, 6.04, 10.37], [0.85, 0.27, 7.6], [3.82, 1.58, 4.55], [4.47, 1.59, 8.71], [10.91, 5.27, 1.5], [7.86, 7.33, 9.03], [1.15, 8.5, 10.45], [3.08, 6.01, 5.42], [6.25, 2.0, 0.61], [0.74, 6.11, 6.24], [6.59, 2.81, 5.13], [7.7, 10.11, 2.38], [4.26, 0.19, 0.98], [7.51, 5.01, 8.9], [2.79, 2.43, 2.2]], "N": [[3.01, 2.32, 3.55], [9.18, 6.75, 3.87], [7.03, 7.66, 10.17], [7.66, 9.93, 0.95], [3.6, 4.84, 4.76], [2.57, 2.54, 0.94]], "O": [[9.27, 11.08, 5.48], [4.7, 4.61, 2.29], [0.23, 6.66, 5.1], [10.23, 8.7, 5.01], [11.02, 5.75, 7.28], [7.93, 1.42, 7.38], [2.43, 8.52, 10.94], [4.99, 9.06, 4.13], [5.67, 2.26, 8.72], [3.4, 2.08, 9.42], [0.27, 3.45, 7.83], [4.37, 6.9, 10.2], [6.19, 5.27, 9.23], [0.08, 4.89, 2.84], [5.66, 7.98, 6.55], [6.41, 3.31, 6.4], [2.08, 5.86, 6.34], [3.29, 0.12, 0.02], [0.96, 1.2, 6.62], [3.57, 2.23, 5.75], [9.51, 5.35, 1.4], [5.81, 3.3, 4.14], [7.2, 10.45, 9.74], [5.31, 1.05, 0.83], [9.62, 0.35, 10.66], [0.38, 9.61, 10.4], [6.65, 10.68, 3.05], [4.41, 0.41, 8.02], [5.1, 9.22, 11.09], [8.81, 9.84, 3.12], [4.11, 10.57, 2.14], [7.51, 1.85, 4.85], [8.39, 4.48, 3.91], [6.05, 5.68, 0.74], [0.29, 5.0, 9.54], [7.72, 6.39, 6.08], [6.21, 5.91, 4.08], [4.68, 0.57, 4.45], [6.02, 3.33, 0.75], [1.03, 1.14, 10.3], [7.95, 8.19, 7.96], [1.89, 10.55, 7.95], [1.18, 3.48, 5.36], [0.63, 7.33, 9.96], [7.69, 8.99, 5.42], [3.83, 9.04, 8.78], [0.72, 5.71, 0.62], [8.39, 6.06, 8.91], [9.85, 2.5, 5.87], [3.65, 9.65, 6.27], [3.58, 7.23, 5.15], [7.88, 3.76, 8.52], [10.79, 0.14, 8.33], [7.5, 1.6, 0.22]], "Si": [[2.72, 3.37, 4.91], [9.57, 5.27, 3.06], [7.27, 7.91, 6.53], [5.11, 10.49, 3.41], [7.79, 5.92, 4.54], [2.54, 1.53, 10.7], [4.48, 8.48, 5.55], [3.89, 8.45, 10.27], [3.45, 10.22, 7.76], [5.08, 4.73, 3.85], [5.89, 6.37, 10.38], [6.7, 9.24, 10.76], [0.27, 2.65, 6.43], [8.98, 9.69, 4.73], [8.06, 0.13, 10.92], [11.02, 0.01, 9.95], [8.65, 1.41, 5.92], [6.94, 2.64, 7.81]]}}, "density": {"method": "The volume that VASP's r²SCAN+rVV10 gave after the learned potential's quench.", "known_error": "It was 4% from the measured density (root mean square) in 45 oxide glasses and dense films.", "g_per_cm3": 2.01}, "thermal_conductivity": {"method": "Calculated by the harmonic theory of Allen and Feldman, in r²SCAN+rVV10 without spin, by our plane-wave PAW DFT code. That relaxed the cell's atoms again at its volume, to 0.003 eV/Å, and found its force constants by perturbation theory, at 500 eV and Γ. They were interpolated to 4×4×4 wavevectors, with the long-ranged forces of the Born charges. A mode's diffusivity sums its couplings to the others by the heat flux, and we gave that sum's delta function a Gaussian's standard deviation of 1.9 meV, which is four spacings of the lower half of the modes. The modes have Bose–Einstein statistics, and the structure is frozen at every temperature. Anharmonicity, the long free paths of sound waves, any electrons' heat and a film's interfaces are left out.", "known_error": "It usually reads low, and it failed its check on films. For about 55 bulk oxide glasses at room temperature, it gave a median 0.8 of the measured value, and 0.65 to 1.1 for eight in ten. About a quarter of those were measured as diffusivities, which we multiplied by our own heat capacities. For 19 oxide and nitride films the median was 0.8 too, but that range was 0.5 to 1.6, and it predicted the changes between one laboratory's films no better than assuming none. In–Zn and In–Ga–Zn oxides read 0.45 to 0.75, and no oxide of Hf or Zr could be checked. Other temperatures are nearly unchecked, and the cold values can be much lower still, as Si₃N₄'s was at 100 K.", "at_300_k_w_per_m_k": 0.689, "along_x_y_and_z_at_300_k_w_per_m_k": [0.69, 0.751, 0.626], "by_temperature_w_per_m_k": {"100 K": 0.333, "150 K": 0.46, "200 K": 0.555, "250 K": 0.63, "300 K": 0.689, "400 K": 0.776, "500 K": 0.835, "600 K": 0.876}}, "dielectric_response": {"method": "Perturbation theory in r²SCAN+rVV10 by our DFT code, on a shifted 2×2×2 mesh, with the ions' part from the harmonic modes at Γ. One soft mode can dominate that part in a cell.", "known_error": "These weren't themselves checked against measurements. In 356 oxide cells both constants were a median 2% above those of a method in VASP, whose static constant erred by about 25% against measured oxides. That one was 1.6 to 1.8 times too high for five of nine films with much La or Zr, and only 0.4 to 0.6 of the four highest measured constants, those of Nb₂O₅, SrTa₂O₆, LaLuO₃ and a bismuth borate.", "electronic_dielectric_constant": 2.2, "static_dielectric_constant": 3.57, "mean_born_charges_e": {"B": 2.18, "N": -1.83, "O": -1.57, "Si": 3.15}}, "notes_on_the_results": {"caution": ["In this cell, as last relaxed in r²SCAN+rVV10 by our DFT code, boron has only two neighbours within 2 Å at 1 of 18 sites. The learned potential's fast quench often leaves such atoms, which a real glass needn't have. In r²SCAN+rVV10, cells with them typically have a harmonic mode at 1,800 to 2,100 cm⁻¹, which cells without them lack."]}, "run_times": ["r²SCAN+rVV10 relaxation, perturbation theory with a field and Allen–Feldman sums in our DFT code (96 atoms): 393 s on 16 vCPUs (AMD EPYC)."]}